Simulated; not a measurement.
{"formula": "Y5Zn2Ga", "space_group": "I4/mcm", "property": "orbital make-up of the electronic states", "method": {"name": "r²SCAN, with Löwdin's projections of the states", "program": "our DFT code", "known_error": "In our tests on 61 crystals, our DFT code and VASP agreed within 0.05 eV on a centre and 1 point on a share nine times in ten, but another choice of orbitals often changes a share by 10 to 60% of itself, and typically moves a centre by 0.1 eV, or by 0.3 for an early metal's d and 0.7 for a metal's p."}, "notes": ["Our DFT code projects the states on free atoms' orbitals, made orthogonal by Löwdin's method, and our own script averages over energy, so counts and shares are approximate.", "A shell's centre is the mean energy of the middle 80% of its filled states, over all its element's atoms, and its marks are the means around their 10% and 90% points. Its count includes its share of the bonds, so a formally empty shell has one too.", "In our tests against measurement (in arXiv:1505.05245 and arXiv:2007.11150), r²SCAN put the d states of Zn and Cd 1.6 to 3.2 eV too high.", "Energies are from the Fermi level, and states are counted down to −17 eV. A shell may have gaps between its marks, so its centre is a mean and needn't be a level. Weight in a distant band can pull a mark far out, and the centre too.", "Densities of states are of both spins, and are converged to about 5%, except beside narrow peaks and in dips. Those at the Fermi level are averaged over about 0.1 eV, so beside a steep edge they take in its tail.", "The rest of the states lies in shells that aren't named, such as most elements' outer s, or in no orbital, as between the atoms. Most metals' empty p shells aren't projected on, so their neighbours' counts and shares take in part of that weight.", "The d shell of Y is wide enough to take in part of the neighbours' states, so its weight in the filled states and at the Fermi level can be too high."], "caution": "The crystal's structure or ground state is in some doubt; see the notes after the results.", "structure": {"cell": {"a": 7.414, "c": 14.965}, "sites": [["Y", "4c", 0, 0, 0], ["Y", "16l", 0.1695, 0.6695, 0.15], ["Zn", "8h", 0.3806, 0.8806, 0], ["Ga", "4a", 0, 0, 0.25]], "relaxed_in": "r²SCAN", "starting_structure": "a calculated one from the Alexandria database"}, "values": {"filled_shells": {"Y 4d": {"electrons_per_atom": 2.1, "centre_eV": -1.3, "lower_mark_eV": -4.4, "upper_mark_eV": -0.3}, "Zn 3d": {"electrons_per_atom": 9.9, "centre_eV": -7.18, "lower_mark_eV": -7.5, "upper_mark_eV": -6.9}, "Ga 4s": {"electrons_per_atom": 1.2, "centre_eV": -6.11, "lower_mark_eV": -6.7, "upper_mark_eV": -4.2}, "Ga 4p": {"electrons_per_atom": 2.8, "centre_eV": -1.51, "lower_mark_eV": -2.9, "upper_mark_eV": -0.4}}, "states_at_the_fermi_level_per_eV_per_atom": 0.66, "mean_states_per_eV_per_atom_in_ranges_from_the_fermi_level": {"−1.5 to 0 eV": 0.84, "−0.3 to 0 eV": 0.72, "0 to 0.3 eV": 0.78, "0 to 1.5 eV": 1.06}, "shares_at_the_fermi_level_percent": {"Y 4d": 77, "Ga 4p": 6, "the rest": 17}, "states_at_the_fermi_level_per_eV_per_atom_of_its_element": {"Y 4d": 0.82, "Zn 3d": 0.01, "Ga 4s": 0.012, "Ga 4p": 0.31}}, "ground_state": {"method": "r²SCAN", "program": "our DFT code", "energy_above_hull_meV_per_atom": 30, "magnetic_order": "ferromagnetic", "kind_of_order_is_decided_in_this_method": false}, "notes_on_the_results": {"notes": ["Within 1.5 eV of the Fermi level the density of states, per eV and atom and averaged over about 0.1 eV, is highest (1.80) at +0.60 eV. It stays above half of that from +0.23 to +1.18 eV. Within 1.5 eV of the Fermi level it is lowest (0.49) at the upper end of that range.", "The remaining notes are on the crystal's structure and ground state.", "DFT often gives a metal weak moments that the real one lacks, so this one's may not be real."]}, "run_times": {"this_property": ["Our DFT code, r²SCAN single point with density of states (16 atoms, 6×6×6 k-mesh, 10×10×10 k-mesh for the density of states, spin-polarised): 68 s on 16 vCPUs (AMD EPYC)."]}}